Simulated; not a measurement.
{"formula": "C12H32Br2NiO4S6", "space_group": "P-1", "property": "effective masses", "method": {"name": "r²SCAN+rVV10 without spin–orbit coupling or phonons, as the bare bands' conductivity masses, averaged over each edge's carriers at 300 K", "program": "The DFT code and BoltzTraP2 26.3.1"}, "notes": ["A carrier's mass is the harmonic mean over directions.", "The distance to the next band is the least at one k-point, among the states within 0.1 eV of the edge.", "The moments are held in their order, which a real crystal may have lost at 300 K. Another order, even of nearly the same energy, can halve or double a heavy mass.", "Values are capped at 50 mₑ. A heavier mass is only rough, and the interpolation's noise can make it far too light.", "The remaining notes are on the crystal's structure and ground state.", "Without a U, the gap in r²SCAN+rVV10 of a compound with moments on an open d shell can be several times too narrow.", "r²SCAN+rVV10 can choose the wrong magnetic order, or give one to a crystal that really has none."], "caution": "Some of these results are doubtful; see the notes after them.", "structure": {"cell": {"a": 7.515, "b": 8.846, "c": 9.045, "alpha": 94.29, "beta": 102.78, "gamma": 107.53}, "sites": [["Ni", "1a", 0, 0, 0], ["H", "2i", 0.0631, 0.2999, 0.3399], ["H", "2i", 0.0671, 0.6176, 0.3791], ["H", "2i", 0.1353, 0.5947, 0.851], ["H", "2i", 0.1695, 0.071, 0.482], ["H", "2i", 0.1802, 0.7799, 0.6592], ["H", "2i", 0.168, 0.9101, 0.3519], ["H", "2i", 0.2289, 0.5642, 0.4776], ["H", "2i", 0.2414, 0.4185, 0.2067], ["H", "2i", 0.2738, 0.503, 0.0423], ["H", "2i", 0.2906, 0.7901, 0.9394], ["H", "2i", 0.3543, 0.2717, 0.3533], ["H", "2i", 0.3852, 0.2879, 0.9465], ["H", "2i", 0.3629, 0.7509, 0.3029], ["H", "2i", 0.4334, 0.204, 0.7181], ["H", "2i", 0.4707, 0.1272, 0.3907], ["H", "2i", 0.5256, 0.3821, 0.1344], ["C", "2i", 0.0777, 0.7785, 0.7285], ["C", "2i", 0.1427, 0.7194, 0.8775], ["C", "2i", 0.1671, 0.0337, 0.3634], ["C", "2i", 0.2381, 0.3892, 0.0867], ["C", "2i", 0.3413, 0.1462, 0.3241], ["C", "2i", 0.3823, 0.3067, 0.0667], ["O", "2i", 0.2014, 0.6223, 0.3924], ["O", "2i", 0.4517, 0.8273, 0.2581], ["S", "2i", 0.0067, 0.7316, 0.0174], ["S", "2i", 0.0669, 0.981, 0.7581], ["S", "2i", 0.3369, 0.1087, 0.1219], ["Br", "2i", 0.2472, 0.3895, 0.6536]], "relaxed_in": "r²SCAN+rVV10", "starting_structure": "a measured one from the Crystallography Open Database"}, "values": {"electron_mass_mₑ": "over 50", "electron_masses_by_direction_mₑ": {"at 3° from [110]": "over 50", "at 19° from [1−11]": "over 50", "at 18° from [1−1−1]": "over 50"}, "electron_density_of_states_mass_mₑ": 14, "effective_density_of_conduction_states_at_300_K_per_cm3": 1.3e+21, "distance_to_the_next_conduction_band_of_its_spin_eV": 0.07, "hole_mass_mₑ": 36, "hole_masses_by_direction_mₑ": {"along [110]": 13, "at 21° from c": "over 50", "at 21° from [1−11]": "over 50"}, "hole_density_of_states_mass_mₑ": 10, "effective_density_of_valence_states_at_300_K_per_cm3": 8.4e+20, "distance_to_the_next_valence_band_of_its_spin_eV": 0.06}, "ground_state": {"method": "r²SCAN+rVV10", "program": "dft", "energy_above_hull_meV_per_atom": 55, "magnetic_order": "antiferromagnetic"}, "notes_on_the_results": {"notes": ["Electrons: 100 mₑ at 3° from [110], 430 at 19° from [1−11] and 1100 at 18° from [1−1−1], with a harmonic mean of 230. Their density-of-states mass, with all bands and valleys, is 14.1 mₑ. At the edge's own wavevector, the next band of its spin lies 0.09 eV higher. Among the states within 0.1 eV of the edge, that vertical distance falls to about 0.07 eV.", "Holes: 12.6 mₑ along [110], 270 at 21° from c and 1200 at 21° from [1−11], with a harmonic mean of 35.8. Their density-of-states mass, with all bands and valleys, is 10.3 mₑ. At the edge's own wavevector, the next band of its spin lies 0.14 eV lower. Among the states within 0.1 eV of the edge, that vertical distance falls to about 0.06 eV.", "The gap of these bands, 1.95 eV, is well under HSE06's, 3.58, but HSE06 can overstate the gaps of such compounds, so either may be the nearer.", "The magnetic cell is twice as large as the crystal's primitive cell. That folds the bands, so the next band can be the same one, brought from another wavevector.", "The remaining notes are on the crystal's structure and ground state.", "The spins lie 7.5 Å or more apart and hardly couple, so they would be paramagnetic at all but the lowest temperatures."], "on_the_method": {"known_error": "We have no test on magnets or on crystals of molecules or on bands as narrow as its electrons' and holes', whose masses depend strongly on the functional, and whose real carriers often hop as small polarons."}}, "run_times": {"this_property": ["r²SCAN+rVV10 single point with band energies, 4 runs (114 atoms, 45 k-points, spin-polarised): from 99 s (bands at 26 k-points) to 6.4 min (bands at 320 k-points) on 16 vCPUs (AMD EPYC), summing to 16 min.", "BoltzTraP2, band interpolation and Boltzmann transport (114 atoms, 8 bands, 66 irreducible k-points): 3 s on 4 vCPUs (AMD EPYC).", "Together these used 4.3 vCPU-hours."]}}